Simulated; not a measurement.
{"formula": "Na2HgGeO4", "space_group": "Pmn2_1", "property": "electric field gradients and quadrupole couplings", "method": {"name": "r²SCAN", "program": "dft", "known_error": "These runs use's own PAW data, which differ from the ground state's."}, "notes": ["The gradients are for atoms at rest. Vzz is the tensor's principal value of largest size. A coupling is the size of eQVzz/h, for the isotope's tabulated quadrupole moment Q (Stone, IAEA, INDC(NDS)-0833, 2021). A site's number counts its element's sites in the structure's order.", "Spin–orbit coupling is left out, which can move the gradients at and beside Hg. In our tests it moved some heavy elements' by next to nothing, and Bi's in Bi₂Se₃ by over half.", "We haven't compared a gradient at Hg with measurement, so the known error doesn't cover it.", "The remaining notes are on the crystal's structure and ground state.", "The gap in r²SCAN is typically 20 to 30% too narrow, by our tests."], "caution": "Some of these results are doubtful; see the notes after them.", "structure": {"cell": {"a": 6.786, "b": 6.206, "c": 5.599}, "sites": [["Na", "4b", 0.246, 0.1655, 0], ["Hg", "2a", 0, 0.3463, 0.4999], ["Ge", "2a", 0, 0.6656, 0.0078], ["O", "2a", 0, 0.3974, 0.9067], ["O", "2a", 0, 0.6726, 0.3211], ["O", "4b", 0.2093, 0.8097, 0.9052]], "relaxed_in": "r²SCAN", "starting_structure": "a calculated one from the Alexandria database"}, "values": {"sites": {"Na": {"Vzz_1e21_V_per_m2": -0.75, "asymmetry": 0.56, "isotope": "23Na", "quadrupole_coupling_size_MHz": 1.88, "highest_NQR_line_MHz": 0.99}, "Hg": {"Vzz_1e21_V_per_m2": 10.1, "asymmetry": 0.8, "Vzz_axis": "at 61° to its shortest bond (to O)", "isotope": "201Hg", "quadrupole_coupling_size_MHz": 94.7, "highest_NQR_line_MHz": 52.2}, "Ge": {"Vzz_1e21_V_per_m2": -1.71, "asymmetry": 0.44, "isotope": "73Ge", "quadrupole_coupling_size_MHz": 8.09, "highest_NQR_line_MHz": 1.33}, "O1": {"Vzz_1e21_V_per_m2": 8.85, "asymmetry": 0.91, "isotope": "17O", "quadrupole_coupling_size_MHz": 5.48, "highest_NQR_line_MHz": 1.47}, "O2": {"Vzz_1e21_V_per_m2": 8.55, "asymmetry": 0.98, "isotope": "17O", "quadrupole_coupling_size_MHz": 5.3, "highest_NQR_line_MHz": 1.41}, "O3": {"Vzz_1e21_V_per_m2": 8.94, "asymmetry": 0.89, "isotope": "17O", "quadrupole_coupling_size_MHz": 5.54, "highest_NQR_line_MHz": 1.49}}}, "ground_state": {"method": "r²SCAN", "program": "dft", "energy_above_hull_meV_per_atom": 35, "magnetic_order": "none"}, "notes_on_the_results": {"notes": ["Where the asymmetry is near 1, Vzz's sign and axis say little."]}, "run_times": {"this_property": ["r²SCAN single point with electric field gradients (16 atoms, 160 k-points): 49 s on 4 vCPUs (Intel Xeon)."]}}